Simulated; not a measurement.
{"series": "Wet etching of SiF₃–NHSi(CH₃)₃, with 3 further water molecules", "what_changes": "the etchant", "about": "These values are gathered from the members' own records, and the series may have further members that aren't given here. A pair of members is compared in the methods that have both. The methods disagree on it if two put it in opposite orders, each by more than any stated margin, and it's otherwise too close to tell if one is within that margin. Signs are counted likewise. A percentage is null where the mean size is within the margin. Agreement between methods doesn't show that they're right.", "quantities": [{"quantity": "the free-energy barrier at 25 °C, in kJ/mol, as the largest rise from the separate reactants, their complex or an intermediate", "methods_and_checks": ["Each cluster is a free molecule, whose name gives the bond that breaks after a dash, or as atoms 1 and 2 of its SMILES, and one step's rate isn't a film's etch rate. The functionals' values are def2-TZVPD single points by PySCF 2.15.1, in SMD water unless another continuum is named, on B3LYP-D4's structures, which a learned potential proposed, and with B3LYP-D4's vibrations. Any CCSD(T) is Psi4 1.11's DLPNO, with MP2's correction to the basis limit and ωB97M-V's solvation. The separate reactants are the cluster alone, and the etchant with its waters, each at 1 mol/L but for water, which is pure. Every method's barrier is along the path whose top is the lowest found by ωB97M-V, though it may start from a minimum beside that path, and every method's highest free energy is on that same path, which needn't be the lowest by the other methods. These calculations missed their check against measurements. ωB97M-V's barriers are 13 kJ/mol (17%) off on average for molecules in water, and order 49 of 53 clearly different pairs rightly, but its differences are about as far off as the measured ones are large. Against films' etch rates it's 27 kJ/mol (30%) off for Si, Ge and their compounds, and 44 (54%) too low for metals' oxides. It orders only 24 of 35 clear pairs of films rightly, and wrongly makes nitride faster than silica in dilute HF, and Ge slower than Si in H₂O₂.", {"for": ["OH⁻", "H₃O⁺ (hydrolysis)", "water, helped by H₃PO₄"], "about": "Water's own path also runs in such a bath, so a barrier above water's doesn't mean that this etchant slows the step."}, {"for": ["H₃O⁺ (hydrolysis)"], "about": "H₃O⁺ has to stay beside the bond, and one of its own few waters attacks, so its barrier is probably higher than in a bath. "}, {"for": ["HF with H₃O⁺"], "about": "The etchant's parts start together, and the cost of bringing them together from a dilute bath is left out."}], "members": [{"member": "water", "note": "Associative. Its record lists a doubt.", "ωB97M-V": 27.8, "PBE0-D3(BJ)": 30.4, "r²SCAN-D4": 25.2, "LC-ωPBE-D3(BJ)": 34.8, "ωB97M-V in C-PCM": 37.2}, {"member": "OH⁻", "note": "Associative. Its record lists a doubt.", "ωB97M-V": 52.3, "PBE0-D3(BJ)": 42.2, "r²SCAN-D4": 39.6, "LC-ωPBE-D3(BJ)": 45.2, "ωB97M-V in C-PCM": 53.1}, {"member": "H₃O⁺ (hydrolysis)", "note": "Associative.", "ωB97M-V": 54.8, "PBE0-D3(BJ)": 52.0, "r²SCAN-D4": 51.0, "LC-ωPBE-D3(BJ)": 59.7}, {"member": "HF", "note": "Associative.", "ωB97M-V": 66.9, "PBE0-D3(BJ)": 62.3, "r²SCAN-D4": 62.1, "LC-ωPBE-D3(BJ)": 70.0, "ωB97M-V in C-PCM": 76.2}, {"member": "F⁻", "note": "Associative.", "ωB97M-V": 45.7, "PBE0-D3(BJ)": 43.5, "r²SCAN-D4": 37.4, "LC-ωPBE-D3(BJ)": 42.1, "ωB97M-V in C-PCM": 46.3}, {"member": "HF₂⁻", "note": "Associative. Its record lists a doubt.", "ωB97M-V": 41.4, "PBE0-D3(BJ)": 41.2, "r²SCAN-D4": 33.1, "LC-ωPBE-D3(BJ)": 45.7, "ωB97M-V in C-PCM": 39.6}, {"member": "HF with H₃O⁺", "note": "Associative. Its zero leaves out the coming together of HF and H₃O⁺ from a dilute bath, whose free energy is +21 kJ/mol by ωB97M-V at 1 mol/L, from three waters round each. Its record lists a doubt.", "ωB97M-V": 70.9, "PBE0-D3(BJ)": 65.0, "r²SCAN-D4": 69.3, "LC-ωPBE-D3(BJ)": 75.9, "ωB97M-V in C-PCM": 68.8}, {"member": "H₃PO₄", "note": "Associative. Its record lists a doubt.", "ωB97M-V": 63.5, "PBE0-D3(BJ)": 63.4, "r²SCAN-D4": 62.1, "LC-ωPBE-D3(BJ)": 70.2, "ωB97M-V in C-PCM": 68.0}, {"member": "water, helped by H₃PO₄", "note": "Associative.", "ωB97M-V": 60.3, "PBE0-D3(BJ)": 56.6, "r²SCAN-D4": 53.5, "LC-ωPBE-D3(BJ)": 65.4, "ωB97M-V in C-PCM": 67.1}]}, {"quantity": "the path's highest free energy above the separate reactants at 25 °C, in kJ/mol", "methods_and_checks": ["Each cluster is a free molecule, whose name gives the bond that breaks after a dash, or as atoms 1 and 2 of its SMILES, and one step's rate isn't a film's etch rate. The functionals' values are def2-TZVPD single points by PySCF 2.15.1, in SMD water unless another continuum is named, on B3LYP-D4's structures, which a learned potential proposed, and with B3LYP-D4's vibrations. Any CCSD(T) is Psi4 1.11's DLPNO, with MP2's correction to the basis limit and ωB97M-V's solvation. The separate reactants are the cluster alone, and the etchant with its waters, each at 1 mol/L but for water, which is pure. Every method's barrier is along the path whose top is the lowest found by ωB97M-V, though it may start from a minimum beside that path, and every method's highest free energy is on that same path, which needn't be the lowest by the other methods. These calculations missed their check against measurements. ωB97M-V's barriers are 13 kJ/mol (17%) off on average for molecules in water, and order 49 of 53 clearly different pairs rightly, but its differences are about as far off as the measured ones are large. Against films' etch rates it's 27 kJ/mol (30%) off for Si, Ge and their compounds, and 44 (54%) too low for metals' oxides. It orders only 24 of 35 clear pairs of films rightly, and wrongly makes nitride faster than silica in dilute HF, and Ge slower than Si in H₂O₂.", {"for": ["OH⁻", "H₃O⁺ (hydrolysis)", "water, helped by H₃PO₄"], "about": "Water's own path also runs in such a bath, so a barrier above water's doesn't mean that this etchant slows the step."}, {"for": ["H₃O⁺ (hydrolysis)"], "about": "H₃O⁺ has to stay beside the bond, and one of its own few waters attacks, so its barrier is probably higher than in a bath. "}, {"for": ["HF with H₃O⁺"], "about": "The etchant's parts start together, and the cost of bringing them together from a dilute bath is left out."}], "members": [{"member": "water", "ωB97M-V": 26.2, "PBE0-D3(BJ)": 30.4, "r²SCAN-D4": 25.2, "LC-ωPBE-D3(BJ)": 29.8, "ωB97M-V in C-PCM": 37.2}, {"member": "OH⁻", "ωB97M-V": 31.6, "PBE0-D3(BJ)": 35.8, "r²SCAN-D4": 28.8, "LC-ωPBE-D3(BJ)": 37.7, "ωB97M-V in C-PCM": 31.0}, {"member": "H₃O⁺ (hydrolysis)", "ωB97M-V": 52.5, "PBE0-D3(BJ)": 52.0, "r²SCAN-D4": 48.6, "LC-ωPBE-D3(BJ)": 53.6}, {"member": "HF", "ωB97M-V": 34.6, "PBE0-D3(BJ)": 35.8, "r²SCAN-D4": 28.8, "LC-ωPBE-D3(BJ)": 36.4, "ωB97M-V in C-PCM": 41.3}, {"member": "F⁻", "ωB97M-V": 28.3, "PBE0-D3(BJ)": 32.4, "r²SCAN-D4": 21.8, "LC-ωPBE-D3(BJ)": 31.6, "ωB97M-V in C-PCM": 32.7}, {"member": "HF₂⁻", "ωB97M-V": 41.4, "PBE0-D3(BJ)": 41.2, "r²SCAN-D4": 32.1, "LC-ωPBE-D3(BJ)": 45.7, "ωB97M-V in C-PCM": 39.6}, {"member": "HF with H₃O⁺", "ωB97M-V": 41.9, "PBE0-D3(BJ)": 42.7, "r²SCAN-D4": 42.3, "LC-ωPBE-D3(BJ)": 44.6, "ωB97M-V in C-PCM": 42.3}, {"member": "H₃PO₄", "ωB97M-V": 32.8, "PBE0-D3(BJ)": 31.8, "r²SCAN-D4": 28.0, "LC-ωPBE-D3(BJ)": 33.3, "ωB97M-V in C-PCM": 36.7}, {"member": "water, helped by H₃PO₄", "ωB97M-V": 33.8, "PBE0-D3(BJ)": 35.8, "r²SCAN-D4": 32.1, "LC-ωPBE-D3(BJ)": 35.5, "ωB97M-V in C-PCM": 43.0}]}, {"quantity": "the free energy of the whole reaction with the neutral reagent, between separate molecules with no explicit water at 25 °C, in kJ/mol", "methods_and_checks": ["Each cluster is a free molecule, whose name gives the bond that breaks after a dash, or as atoms 1 and 2 of its SMILES, and one step's rate isn't a film's etch rate. The functionals' values are def2-TZVPD single points by PySCF 2.15.1, in SMD water unless another continuum is named, on B3LYP-D4's structures, which a learned potential proposed, and with B3LYP-D4's vibrations. Any CCSD(T) is Psi4 1.11's DLPNO, with MP2's correction to the basis limit and ωB97M-V's solvation. The separate reactants are the cluster alone, and the etchant with its waters, each at 1 mol/L but for water, which is pure.", "Against eight measured equilibria, ωB97M-V's net reactions are 28 kJ/mol (109%) too favourable for the four in which HF replaces a borate's OH, and 6 (47%) off on average for the rest.", {"for": ["HF"], "about": "Against the NBS tables (Wagman et al., J. Phys. Chem. Ref. Data 11, Suppl. 2, 1982), ωB97M-V in SMD hydrates a lone HF 14 kJ/mol (43%) too weakly, and a water 4 kJ/mol (16%) too strongly, which by itself makes the side with HF too high."}], "members": [{"member": "water", "ωB97M-V": -18.8, "PBE0-D3(BJ)": -16.1, "r²SCAN-D4": -22.2, "LC-ωPBE-D3(BJ)": -13.1, "CCSD(T)": -21.3, "ωB97M-V in C-PCM": -26.0}, {"member": "HF", "ωB97M-V": -30.5, "PBE0-D3(BJ)": -26.8, "r²SCAN-D4": -36.9, "LC-ωPBE-D3(BJ)": -22.7, "CCSD(T)": -35.7, "ωB97M-V in C-PCM": -35.3}, {"member": "H₃PO₄", "ωB97M-V": 5.7, "PBE0-D3(BJ)": 7.9, "r²SCAN-D4": 2.7, "LC-ωPBE-D3(BJ)": 9.9, "CCSD(T)": 1.3, "ωB97M-V in C-PCM": -0.8}], "agreement": {"margin": 4.0, "all methods": {"on_each_member's_sign": {"agree": 2, "disagree": 0, "too_close_to_tell": 1}, "on_each_pair's_order": {"agree": 3, "disagree": 0}}, "PBE0-D3(BJ) against ωB97M-V": {"on_each_member's_sign": {"agree": 3, "disagree": 0}, "on_each_pair's_order": {"agree": 3, "disagree": 0}, "mean_difference": 2.87, "mean_absolute_difference_as_percent_of_the_mean_size": 15.6, "mean_absolute_difference_in_changes_between_members_as_percent_of_their_mean_size": 4.1}, "r²SCAN-D4 against ωB97M-V": {"on_each_member's_sign": {"agree": 2, "disagree": 0, "too_close_to_tell": 1}, "on_each_pair's_order": {"agree": 3, "disagree": 0}, "mean_difference": -4.27, "mean_absolute_difference_as_percent_of_the_mean_size": 23.3, "mean_absolute_difference_in_changes_between_members_as_percent_of_their_mean_size": 9.4}, "LC-ωPBE-D3(BJ) against ωB97M-V": {"on_each_member's_sign": {"agree": 3, "disagree": 0}, "on_each_pair's_order": {"agree": 3, "disagree": 0}, "mean_difference": 5.9, "mean_absolute_difference_as_percent_of_the_mean_size": 32.2, "mean_absolute_difference_in_changes_between_members_as_percent_of_their_mean_size": 9.9}, "CCSD(T) against ωB97M-V": {"on_each_member's_sign": {"agree": 2, "disagree": 0, "too_close_to_tell": 1}, "on_each_pair's_order": {"agree": 3, "disagree": 0}, "mean_difference": -4.03, "mean_absolute_difference_as_percent_of_the_mean_size": 22.0, "mean_absolute_difference_in_changes_between_members_as_percent_of_their_mean_size": 7.5}, "ωB97M-V in C-PCM against ωB97M-V": {"on_each_member's_sign": {"agree": 2, "disagree": 0, "too_close_to_tell": 1}, "on_each_pair's_order": {"agree": 3, "disagree": 0}, "mean_difference": -6.17, "mean_absolute_difference_as_percent_of_the_mean_size": 33.6, "mean_absolute_difference_in_changes_between_members_as_percent_of_their_mean_size": 6.6}}}]}